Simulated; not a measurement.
{"formula": "KMnTc2O8", "space_group": "P-3m1", "property": "magnetic ordering temperature, exchange couplings and magnons", "method": {"name": "r²SCAN linear response, with a classical Monte Carlo", "program": "The DFT code and UppASD 6.0.2"}, "notes": ["These values belong to the calculated collinear order, which may well not be the real one, and another order would have others.", "The spins are turned slightly, with all the electrons free to relax, and the energy is mapped on E = −Σ J e·e over pairs of unit vectors, so a positive J favours parallel spins.", "The Curie–Weiss temperature is much rougher than an ordering temperature, and can have the wrong sign where couplings compete.", "A coupling's neighbours are the number of such pairs that an atom of its first site has, on average.", "The remaining notes are on the crystal's structure and ground state.", "Without a U, r²SCAN can turn an insulating oxide or halide with moments into a metal.", "r²SCAN can give a metal moments that are too large, or that the real one lacks, and can choose the wrong order."], "caution": "Some of these results are doubtful; see the notes after them.", "structure": {"cell": {"a": 5.711, "c": 7.131}, "sites": [["K", "1a", 0, 0, 0], ["Mn", "1b", 0, 0, 0.5], ["Tc", "2d", "1/3", "2/3", 0.2426], ["O", "2d", "1/3", "2/3", 0.0019], ["O", "6i", 0.1664, 0.8336, 0.323]], "relaxed_in": "r²SCAN", "starting_structure": "a calculated one from the Alexandria database"}, "values": {"curie_temperature_K": 156, "mean_field_temperature_K": 251, "curie_weiss_temperature_K": 251, "model_keeps_the_order": true, "magnon_bandwidth_meV": 49, "spin_wave_stiffness_meV_Å2": 126, "exchange_stiffness_pJ_per_m": 1.0, "mean_spins_with_what_they_induce_μB": {"Mn": 4.0}, "chief_couplings": [{"pair": "Mn–Mn", "distance_Å": 5.71, "neighbours": 6, "J_meV": 11.0}, {"pair": "Mn–Mn", "distance_Å": 9.14, "neighbours": 12, "J_meV": 0.15}, {"pair": "Mn–Mn", "distance_Å": 9.89, "neighbours": 6, "J_meV": -0.32}]}, "ground_state": {"method": "r²SCAN", "program": "dft", "energy_above_hull_meV_per_atom": 115, "magnetic_order": "ferromagnetic", "kind_of_order_is_decided_in_this_method": false}, "notes_on_the_results": {"notes": ["An oxide or a halide without a gap is often a false metal, whose couplings can be far from the real crystal's.", "In this calculation it is a metal. The moment on Tc (0.16 μB) counts as induced, and not as a spin. Induced moments are by Hirshfeld's partitioning.", "All of one atom's couplings add up to: Mn +64.8 meV. The model fades them out between 12 and 24 Å, and each sum is of the faded ones, though the chief couplings are given whole.", "In the model this order is stable against every small turn, so no spiral, canting or other order lies lower.", "The magnons are from linear spin-wave theory without anisotropy. Their stiffness is the geometric mean of three principal values that run from 40 to 220 meV Å². The higher magnons would be broadened by the electrons' spin flips.", "The response is on a k-mesh of 525 points, with a smearing of 0.1 eV.", "A metal's distant couplings converge slowly. In our test on 142 metals of up to 16 atoms, by the force theorem, a k-mesh 1.5 times as fine, with the couplings faded out by 36 Å, changed the mean-field temperature by a median 1%. It changed those stiffnesses and magnon speeds that we would give as values by a median 3%, and one in ten by over 14%, and it reversed the order's stability against small turns in 9 of the metals.", "The remaining notes are on the crystal's structure and ground state.", "The magnetic order is undecided, since the lowest states are too close to rank with confidence.", "The Mn ions lie on a symmetry axis and, by a rough count from the net moment, may have their d level partly filled. Uniform strains that split it led to no clearly lower state, but no run started from a Jahn–Teller distortion that alternates from ion to ion. So r²SCAN could have missed a gap that needs such a distortion, or an order of the orbitals or charges.", "The ground state's Fermi level lies about 0.3 eV above a gap of about 0.9 eV, with 1 electron between them for every 12 atoms."]}, "run_times": {"this_property": ["r²SCAN single point (12 atoms, 100 k-points, spin-polarised, light settings): 8 s on 4 vCPUs (Intel Xeon).", "r²SCAN single point with exchange couplings (12 atoms, 525 k-points, spin-polarised): 12 min on 4 vCPUs (Intel Xeon).", "UppASD, classical Heisenberg Monte Carlo temperature scan with the model's ground state and spin waves (1 spin and 141 couplings per cell, supercells of some thousands of spins): 2.3 min on 2 vCPUs (AMD EPYC).", "Together these used 53 vCPU-minutes."]}}